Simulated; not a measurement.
{"formula": "NiCO3", "space_group": "R-3c", "property": "the elastic constants, and the bulk, shear and Young's moduli, in HSE06", "method": {"name": "small strains in HSE06, starting from the crystal as relaxed in HSE06", "program": "dft", "run_in": "HSE06", "as_run": ["The DFT code strained the relaxed crystal in HSE06. Its stresses aren't corrected for its coarse k-mesh, since r²SCAN may not hold this insulator's state."], "by_quantity": ["bulk modulus: HSE06, Hill's mean"], "in_general": "The crystal is relaxed in HSE06, with D3 dispersion if its ground state is in HSE06+D3 or has layers, chains or molecules, and strained slightly along each independent direction, in its magnetic order. Each cell's atoms are relaxed on a coarse k-mesh, and r²SCAN's change of stress on a fine one corrects for that, except in magnetic, correlated or nearly gapless insulators. The moduli are Hill's means at 0 K. The DFT code relaxes the crystal and each strained cell's atoms, and gives the stresses. Our own scripts combine them and fit the constants."}, "notes": ["The DFT code strained the relaxed crystal in HSE06. Its stresses aren't corrected for its coarse k-mesh, since r²SCAN may not hold this insulator's state."], "structure": {"cell": {"a": 4.598, "c": 14.805}, "sites": [["Ni", "6b", 0, 0, 0], ["C", "6a", 0, 0, 0.25], ["O", "18e", 0.278, 0, 0.25]], "relaxed_in": "HSE06", "starting_structure": "a measured one from the Crystallography Open Database"}, "values": {"bulk_modulus_in_HSE06_in_GPa": 139, "shear_modulus_in_HSE06_in_GPa": 75, "Young's_modulus_in_HSE06_in_GPa": 191}, "notes_on_the_results": {"notes": ["Elastic constants in GPa (atoms relaxed under strains of about 1%, x along a and y in the plane of a and b): C₁₁ = 300, C₁₂ = 102, C₁₃ = 81.3, C₃₃ = 173, C₄₄ = 63.5, C₁₄ = 19.5.", "A polycrystal, by Hill's mean: bulk modulus 139 GPa, shear modulus 75.1 GPa, Young's modulus 191 GPa, Poisson's ratio 0.27."]}, "run_times": {"this_calculation": ["HSE06 relaxation in a fixed cell for the elastic constants, 5 runs (10 atoms, 50 k-points, spin-polarised): from 19 s (1 step) to 3.8 min (7 steps) on 16 vCPUs (AMD EPYC), summing to 12 min."]}}